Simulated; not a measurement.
{"series": "Pd on Mg's site in MgO, at each charge, as a scatterer of heat", "what_changes": "the charge", "about": "These values are gathered from the members' own records, and the series may have further members that aren't given here. A pair of members is compared in the methods that have both. The methods disagree on it if two put it in opposite orders, each by more than any stated margin, and it's otherwise too close to tell if one is within that margin. Signs are counted likewise. A percentage is null where the mean size is within the margin. Agreement between methods doesn't show that they're right.", "quantities": [{"quantity": "the thermal resistivity that 1e20 defects per cm³ add at 300 K, in m K/kW", "methods_and_checks": ["Each value is from VASP's force constants in that method, our T-matrix for one defect, and phono3py's Boltzmann equation, with our own sum over the three lowest branches. HSE06 and PBEsol take part of their force constants from r²SCAN, so the three aren't independent. Scattering by free carriers is left out, and for dopants that give them the measured added resistivity is typically four times r²SCAN's. For other impurities r²SCAN's is typically off by a factor of 1.6, either way. Both missed our pass mark of 1.5. Defects nearly always lower the conductivity, so the tally of signs says little here."], "members": [{"member": "a charge of +2", "r²SCAN": 7.17, "HSE06": 6.93, "PBEsol": 7.73}, {"member": "a charge of 0", "r²SCAN": 6.48, "HSE06": 6.21, "PBEsol": 6.51}], "agreement": {"all methods": {"on_each_member's_sign": {"agree": 2, "disagree": 0}, "on_each_pair's_order": {"agree": 1, "disagree": 0}}, "HSE06 against r²SCAN": {"on_each_member's_sign": {"agree": 2, "disagree": 0}, "on_each_pair's_order": {"agree": 1, "disagree": 0}, "mean_difference": -0.255, "mean_absolute_difference_as_percent_of_the_mean_size": 3.7, "mean_absolute_difference_in_changes_between_members_as_percent_of_their_mean_size": 4.3}, "PBEsol against r²SCAN": {"on_each_member's_sign": {"agree": 2, "disagree": 0}, "on_each_pair's_order": {"agree": 1, "disagree": 0}, "mean_difference": 0.295, "mean_absolute_difference_as_percent_of_the_mean_size": 4.3, "mean_absolute_difference_in_changes_between_members_as_percent_of_their_mean_size": 76.8}}}, {"quantity": "the fall in the conductivity, as a mean over directions, at 300 K with 1e20 defects per cm³, in per cent", "methods_and_checks": ["Each value is from VASP's force constants in that method, our T-matrix for one defect, and phono3py's Boltzmann equation, with our own sum over the three lowest branches. HSE06 and PBEsol take part of their force constants from r²SCAN, so the three aren't independent. Scattering by free carriers is left out, and for dopants that give them the measured added resistivity is typically four times r²SCAN's. For other impurities r²SCAN's is typically off by a factor of 1.6, either way. Both missed our pass mark of 1.5. Defects nearly always lower the conductivity, so the tally of signs says little here."], "members": [{"member": "a charge of +2", "r²SCAN": 26.5, "HSE06": 26.2, "PBEsol": 28.1}, {"member": "a charge of 0", "r²SCAN": 24.6, "HSE06": 24.1, "PBEsol": 24.8}], "agreement": {"margin": 1.0, "all methods": {"on_each_member's_sign": {"agree": 2, "disagree": 0}, "on_each_pair's_order": {"agree": 1, "disagree": 0}}, "HSE06 against r²SCAN": {"on_each_member's_sign": {"agree": 2, "disagree": 0}, "on_each_pair's_order": {"agree": 1, "disagree": 0}, "mean_difference": -0.4, "mean_absolute_difference_as_percent_of_the_mean_size": 1.6, "mean_absolute_difference_in_changes_between_members_as_percent_of_their_mean_size": 10.5}, "PBEsol against r²SCAN": {"on_each_member's_sign": {"agree": 2, "disagree": 0}, "on_each_pair's_order": {"agree": 1, "disagree": 0}, "mean_difference": 0.9, "mean_absolute_difference_as_percent_of_the_mean_size": 3.5, "mean_absolute_difference_in_changes_between_members_as_percent_of_their_mean_size": 73.7}}}, {"quantity": "the guest's mean stiffness against being moved alone, as a change in per cent from that of the atom that it replaces", "methods_and_checks": ["Each value is from VASP's force constants in that method, our T-matrix for one defect, and phono3py's Boltzmann equation, with our own sum over the three lowest branches. HSE06 and PBEsol take part of their force constants from r²SCAN, so the three aren't independent. Scattering by free carriers is left out, and for dopants that give them the measured added resistivity is typically four times r²SCAN's. For other impurities r²SCAN's is typically off by a factor of 1.6, either way. Both missed our pass mark of 1.5."], "members": [{"member": "a charge of +2", "r²SCAN": 214.0, "HSE06": 235.0, "PBEsol": 220.0}, {"member": "a charge of 0", "r²SCAN": 40.0, "HSE06": 41.0, "PBEsol": 33.0}], "agreement": {"margin": 2.0, "all methods": {"on_each_member's_sign": {"agree": 2, "disagree": 0}, "on_each_pair's_order": {"agree": 1, "disagree": 0}}, "HSE06 against r²SCAN": {"on_each_member's_sign": {"agree": 2, "disagree": 0}, "on_each_pair's_order": {"agree": 1, "disagree": 0}, "mean_difference": 11.0, "mean_absolute_difference_as_percent_of_the_mean_size": 8.7, "mean_absolute_difference_in_changes_between_members_as_percent_of_their_mean_size": 11.5}, "PBEsol against r²SCAN": {"on_each_member's_sign": {"agree": 2, "disagree": 0}, "on_each_pair's_order": {"agree": 1, "disagree": 0}, "mean_difference": -0.5, "mean_absolute_difference_as_percent_of_the_mean_size": 5.1, "mean_absolute_difference_in_changes_between_members_as_percent_of_their_mean_size": 7.5}}}]}